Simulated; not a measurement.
{"formula": "KCu2Sc3Se6", "space_group": "C2/m", "property": "refractive index and optical absorption", "method": {"name": "r²SCAN by independent particles, moved to HSE06's gap, without excitons, local fields, phonons or spin–orbit coupling", "program": "dft", "known_error": "In our tests on 54 crystals with direct gaps over 1.2 eV, it missed the refractive index measured below the gap by 3% on average, while Abbe numbers were about a quarter too high, and absorption near the edge was often only half the measured."}, "notes": ["The onsets share the error of HSE06's gap. In our tests on 80 compounds of Cu or Ag, HSE06 missed the measured gap by 0.35 eV on average, and was usually too narrow.", "Coordinates of k are in the reciprocal axes of the conventional cell.", "The remaining notes are on the crystal's structure and ground state.", "r²SCAN puts Cu's and Ag's filled d levels too high, so such a compound's gap is typically 0.6 to 1.1 eV too narrow, and can close."], "caution": "Some of these results are doubtful; see the notes after them.", "values": {"refractive_index_at_long_wavelengths": 2.72, "electronic_permittivity": 7.39, "refractive_index_at_589_nm": 3.26, "refractive_index_at_589_nm_by_polarisation": {"at 38° from a": 3.16, "along b": 3.34, "at 14° from c": 3.3}, "birefringence_at_long_wavelengths": 0.107, "birefringence_at_589_nm": 0.184, "abbe_number": null, "onset_of_direct_absorption_at_1_per_μm_eV": 1.94, "onset_above_band_gap_eV": 0.44, "onset_of_direct_absorption_at_10_per_μm_eV": 2.44, "direct_absorption_at_589_nm_per_μm": 5.7, "efficiency_of_an_ideal_solar_cell_0.5_μm_thick_by_direct_absorption_percent": 18.0}, "structure": {"cell": {"a": 16.455, "b": 3.884, "c": 9.844, "beta": 114.31}, "sites": [["K", "2a", 0, 0, 0], ["Cu", "4i", 0.2816, 0, 0.0843], ["Sc", "2c", 0, 0, 0.5], ["Sc", "4i", 0.2827, 0, 0.3617], ["Se", "4i", 0.1427, 0, 0.4339], ["Se", "4i", 0.3014, 0, 0.8546], ["Se", "4i", 0.4262, 0, 0.2954]], "relaxed_in": "r²SCAN", "starting_structure": "a calculated one from the Open Quantum Materials Database"}, "ground_state": {"method": "r²SCAN", "program": "dft", "energy_above_hull_meV_per_atom": 13, "magnetic_order": "none"}, "notes_on_the_results": {"notes": ["Every transition is moved up by 0.70 eV, which makes the least direct gap 1.83 eV, as in HSE06. The band gap in HSE06 is 1.51 eV, and without phonons nothing is absorbed between the two.", "The transition across r²SCAN's least direct gap, at the zone-boundary point k = (1, 0, 0), is forbidden or nearly so: its Kane energy 2|p|²/m is under 0.01 eV. The first transition at that point whose mean Kane energy is 1 eV or more lies 0.58 eV higher.", "Some polarisation reaches 1 per μm at 1.90 eV, and at 2.21 eV all of them do, a spread of 0.31 eV. The first polarisation lies along b and the last at 30° from c, 90° apart.", "Up to 9 eV, the mean ε₂, smoothed by 0.1 eV, has peaks of 6.8 at 2.8 eV, 7.0 at 4.3 eV and 6.6 at 6.1 eV.", "Light of 589 nm lies above the direct gap, so the index there is the real part of a complex one, which we haven't tested and which can change fast with the wavelength. The mean index rises by 0.4629 from 656 to 486 nm, for an Abbe number of 4.9, which doesn't count, since the crystal absorbs at or near those wavelengths.", "Sunlight (AM1.5G) offers 28.7 mA/cm² above the band gap of 1.51 eV, of which a film 500 nm thick on a mirror, with no reflection at its front, absorbs 16.4 by direct transitions. With only the radiative loss of a perfect absorber with that gap, a film's efficiency would be 18.0%. With so indirect a gap a real film also absorbs with a phonon's help, as silicon does, and could be far more efficient."]}, "run_times": {"this_property": ["HSE06 single point with band energies (12 atoms, 60 k-points, bands at 3 k-points): 49 s on 16 vCPUs (Intel Xeon).", "r²SCAN single point with independent-particle optics (12 atoms, 108 k-points, 157 bands, k·p interpolation between the k-points): 1.8 min on 4 vCPUs (Intel Xeon).", "r²SCAN single point with independent-particle optics (12 atoms, 108 k-points, 1 k-point for the optics, 34 empty bands): 76 s on 4 vCPUs (Intel Xeon).", "Together these used 25 vCPU-minutes."]}}